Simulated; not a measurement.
{"formula": "VTe4O12", "space_group": "P1", "property": "magnetic ground state among collinear orders", "method": {"name": "r²SCAN", "program": "dft", "known_error": "On insulators without a U in our tests, it told rightly whether a magnet has a net moment or is an antiferromagnet in 124 of 135, missed measured ordered moments by 0.4 μB on average, and gave an order to 9 of 22 that really have none. Its competing phases and elements may have used any of our builds. Put on one zero, their energies agreed within 0.13 meV per atom in nine of ten, but about one magnetic run in fifty ended in another state."}, "notes": ["The moments are spins alone, and a site's is that within a sphere whose radius is about 0.4 of its atom's shortest bond.", "A label such as O4 counts that element's sites, in the structure's order.", "The values with spin–orbit coupling rest on a further run, with no atom moved and the spins started along c. All the others leave it out."], "caution": "Some of these results are doubtful; see the notes after them.", "values": {"magnetic_order": "antiferromagnetic", "kind_of_order_is_decided_in_this_method": false, "net_moment_μB_per_formula_unit": 0.0, "site_moments_μB": {"V": [0.7, -0.7], "O4": [0.03, -0.03], "O11": [0.03, -0.03]}, "with_spin_orbit": {"sizes_of_spin_moments_μB": {"V": 0.7}}, "without_it_on_the_same_k_points": {"sizes_of_spin_moments_μB": {"V": 0.7}}, "list_of_orders": [{"order": "the ground state's order (spins opposed in none of the V–V pairs at 5.03 Å, all at 5.79 Å and all at 8.09 Å)", "energy_meV_per_magnetic_atom": -0.8}, {"order": "spins opposed in none of the V–V pairs at 5.03 Å, all at 5.79 Å and none at 8.09 Å", "energy_meV_per_magnetic_atom": -0.7}, {"order": "spins opposed in all of the V–V pairs at 5.03 Å, none at 5.79 Å and none at 8.09 Å", "energy_meV_per_magnetic_atom": -0.3}, {"order": "spins opposed in all of the V–V pairs at 5.03 Å, none at 5.79 Å and all at 8.09 Å", "energy_meV_per_magnetic_atom": -0.2}, {"order": "parallel spins", "energy_meV_per_magnetic_atom": 0}]}, "structure": {"cell": {"a": 5.029, "b": 5.789, "c": 8.09, "alpha": 77.93, "beta": 89.1, "gamma": 88.07}, "sites": [["V", "1a", 0.001, 0.0076, -0.0023], ["Te", "1a", 0.035, 0.3135, 0.6643], ["Te", "1a", 0.065, 0.4005, 0.2233], ["Te", "1a", 0.5016, 0.8499, 0.2148], ["Te", "1a", 0.4972, 0.7753, 0.6625], ["O", "1a", 0.1363, 0.2911, 0.9004], ["O", "1a", 0.1891, 0.0296, 0.2448], ["O", "1a", 0.1837, 0.6293, 0.6065], ["O", "1a", 0.3095, 0.8229, 0.0106], ["O", "1a", 0.322, 0.1381, 0.5961], ["O", "1a", 0.3636, 0.5389, 0.3091], ["O", "1a", 0.6392, 0.8539, 0.4345], ["O", "1a", 0.6993, 0.1201, 0.1062], ["O", "1a", 0.7066, 0.4679, 0.7091], ["O", "1a", 0.8156, 0.6999, 0.1389], ["O", "1a", 0.8848, 0.0052, 0.7862], ["O", "1a", 0.888, 0.3413, 0.4339]], "relaxed_in": "r²SCAN", "starting_structure": "a calculated one from the Alexandria database"}, "ground_state": {"method": "r²SCAN", "program": "dft", "energy_above_hull_meV_per_atom": 120}, "notes_on_the_results": {"notes": ["By their coarse meshes of k-points, the list's energies can be several meV off.", "The lowest orders that were compared lie within 1 meV per magnetic atom of each other, so in this method the crystal would order only below about 10 K, if at all, unless other pairs of spins couple more strongly.", "The magnetic order is undecided, since the lowest states are too close to rank with confidence. One of them has a net moment of 1.0 μB per formula unit, and the values are for another. Spins are parallel out to 5.03 Å, and opposed in all of the V–V pairs at 5.79 Å and in all at 7.54 Å. The spins form alternating (011) layers, 5.1 Å apart.", "This is the lowest state found from nine collinear starts. The list's distances and energies, per V, are from rougher runs with fewer k-points, on the structure relaxed from parallel spins. With the full k-points, and relaxed only where that promised a gain, this state lies 0.8 meV per V below parallel spins. Relaxing this order promised next to no gain, so its structure is the one to which the parallel start relaxed. The gap depends on the order: in r²SCAN and on the same k-points, another state, with a net moment of 1.0 μB per formula unit, has a gap that is 0.12 eV narrower. The list leaves out further states, from 0.0 up.", "Without a U, the gap in r²SCAN of a compound with moments on an open d shell can be several times too narrow."]}}